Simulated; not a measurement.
{"formula": "La3InO6", "space_group": "Cmc2_1", "property": "infrared spectrum", "method": {"name": "r²SCAN, from the harmonic vibrations at Γ and the Born charges", "program": "dft", "known_error": "In our tests of r²SCAN on 200 measured infrared and Raman lines of 41 crystals, half of the frequencies were within 1.6% and nine in ten within 7%, soft ones worst, but no intensity was compared with a measurement."}, "notes": ["By symmetry, the optical modes are 13A2, seen in Raman spectra alone; and 16A1 + 12B1 + 16B2, seen in both Raman and infrared spectra.", "Only a few kinds of bond are examined in naming a mode's motion, so it may also stretch others.", "The lines are at their harmonic, transverse frequencies. Stability away from Γ wasn't calculated. Intensities are areas, averaged over directions and for a mole of the formula as it's written. A relative one has the largest as 100, and is null where symmetry forbids the line. Brackets give the direction of the field that is absorbed. Only the main shares of the kinetic energy are given.", "The remaining notes are on the crystal's structure and ground state.", "The gap in r²SCAN is typically 20 to 30% too narrow, by our tests."], "caution": "Some of these results are doubtful; see the notes after them.", "values": {"infrared_active_lines": 44, "strongest_line_cm-1": 249, "its_intensity_km_per_mol": 1795, "total_intensity_km_per_mol": 8270, "highest_polar_longitudinal_frequency_cm-1": 610, "lines": [{"frequency_cm-1": 57, "symmetry": "A2", "relative_intensity": null, "raman_active": true, "kinetic_energy": "La 56%, In 37%"}, {"frequency_cm-1": 78, "symmetry": "A1 (∥ c)", "relative_intensity": 0, "raman_active": true, "kinetic_energy": "In 68%, La 21%", "motion": "shifts InO₄ groups"}, {"frequency_cm-1": 90, "symmetry": "B1 (∥ a)", "relative_intensity": 0, "raman_active": true, "kinetic_energy": "La 85%"}, {"frequency_cm-1": 103, "symmetry": "B1 (∥ a)", "relative_intensity": 0, "raman_active": true, "kinetic_energy": "La 83%"}, {"frequency_cm-1": 105, "symmetry": "B2 (∥ b)", "relative_intensity": 0, "raman_active": true, "kinetic_energy": "La 79%"}, {"frequency_cm-1": 106, "symmetry": "A2", "relative_intensity": null, "raman_active": true, "kinetic_energy": "La 81%"}, {"frequency_cm-1": 112, "symmetry": "A1 (∥ c)", "relative_intensity": 0, "raman_active": true, "kinetic_energy": "La 91%"}, {"frequency_cm-1": 116, "symmetry": "A2", "relative_intensity": null, "raman_active": true, "kinetic_energy": "La 70%, In 25%"}, {"frequency_cm-1": 117, "symmetry": "B2 (∥ b)", "relative_intensity": 0, "raman_active": true, "kinetic_energy": "La 54%, In 38%"}, {"frequency_cm-1": 121, "symmetry": "A1 (∥ c)", "relative_intensity": 0, "raman_active": true, "kinetic_energy": "La 97%"}, {"frequency_cm-1": 127, "symmetry": "A2", "relative_intensity": null, "raman_active": true, "kinetic_energy": "La 79%, O 20%"}, {"frequency_cm-1": 129, "symmetry": "B2 (∥ b)", "relative_intensity": 0, "raman_active": true, "kinetic_energy": "La 48%, In 46%"}, {"frequency_cm-1": 130, "symmetry": "B1 (∥ a)", "relative_intensity": 9, "raman_active": true, "kinetic_energy": "La 50%, In 38%"}, {"frequency_cm-1": 142, "symmetry": "B2 (∥ b)", "relative_intensity": 5, "raman_active": true, "kinetic_energy": "La 59%, In 34%"}, {"frequency_cm-1": 146, "symmetry": "A1 (∥ c)", "relative_intensity": 12, "raman_active": true, "kinetic_energy": "O 40%, In 34%, La 27%", "motion": "shifts InO₄ groups"}, {"frequency_cm-1": 153, "symmetry": "A2", "relative_intensity": null, "raman_active": true, "kinetic_energy": "La 87%"}, {"frequency_cm-1": 169, "symmetry": "A1 (∥ c)", "relative_intensity": 0, "raman_active": true, "kinetic_energy": "La 78%"}, {"frequency_cm-1": 176, "symmetry": "B2 (∥ b)", "relative_intensity": 3, "raman_active": true, "kinetic_energy": "La 93%"}, {"frequency_cm-1": 188, "symmetry": "A1 (∥ c)", "relative_intensity": 1, "raman_active": true, "kinetic_energy": "O 69%, In 22%", "motion": "stretches La–O"}, {"frequency_cm-1": 189, "symmetry": "B1 (∥ a)", "relative_intensity": 0, "raman_active": true, "kinetic_energy": "O 69%, La 28%", "motion": "turns InO₄ groups"}, {"frequency_cm-1": 192, "symmetry": "A2", "relative_intensity": null, "raman_active": true, "kinetic_energy": "O 89%", "motion": "turns InO₄ groups"}, {"frequency_cm-1": 205, "symmetry": "B1 (∥ a)", "relative_intensity": 7, "raman_active": true, "kinetic_energy": "La 52%, O 44%"}, {"frequency_cm-1": 220, "symmetry": "B2 (∥ b)", "relative_intensity": 0, "raman_active": true, "kinetic_energy": "La 75%, In 15%"}, {"frequency_cm-1": 221, "symmetry": "A1 (∥ c)", "relative_intensity": 4, "raman_active": true, "kinetic_energy": "La 84%"}, {"frequency_cm-1": 234, "symmetry": "A2", "relative_intensity": null, "raman_active": true, "kinetic_energy": "O 88%", "motion": "turns InO₄ groups"}, {"frequency_cm-1": 243, "symmetry": "B1 (∥ a)", "relative_intensity": 97, "raman_active": true, "kinetic_energy": "O 73%, La 22%", "motion": "stretches La–O"}, {"frequency_cm-1": 246, "symmetry": "A1 (∥ c)", "relative_intensity": 4, "raman_active": true, "kinetic_energy": "O 88%", "motion": "stretches La–O"}, {"frequency_cm-1": 249, "symmetry": "B2 (∥ b)", "relative_intensity": 100, "raman_active": true, "kinetic_energy": "O 81%", "motion": "stretches La–O"}, {"frequency_cm-1": 265, "symmetry": "B1 (∥ a)", "relative_intensity": 0, "raman_active": true, "kinetic_energy": "O 95%", "motion": "stretches La–O"}, {"frequency_cm-1": 275, "symmetry": "A1 (∥ c)", "relative_intensity": 87, "raman_active": true, "kinetic_energy": "O 89%", "motion": "stretches La–O"}, {"frequency_cm-1": 276, "symmetry": "B2 (∥ b)", "relative_intensity": 12, "raman_active": true, "kinetic_energy": "O 96%", "motion": "bends InO₄ groups"}, {"frequency_cm-1": 284, "symmetry": "A2", "relative_intensity": null, "raman_active": true, "kinetic_energy": "O 95%", "motion": "bends InO₄ groups"}, {"frequency_cm-1": 285, "symmetry": "B1 (∥ a)", "relative_intensity": 0, "raman_active": true, "kinetic_energy": "O 98%", "motion": "stretches La–O"}, {"frequency_cm-1": 292, "symmetry": "B2 (∥ b)", "relative_intensity": 1, "raman_active": true, "kinetic_energy": "O 98%", "motion": "turns InO₄ groups"}, {"frequency_cm-1": 293, "symmetry": "A2", "relative_intensity": null, "raman_active": true, "kinetic_energy": "O 99%", "motion": "stretches La–O"}, {"frequency_cm-1": 297, "symmetry": "A1 (∥ c)", "relative_intensity": 0, "raman_active": true, "kinetic_energy": "O 94%", "motion": "stretches La–O"}, {"frequency_cm-1": 299, "symmetry": "B1 (∥ a)", "relative_intensity": 9, "raman_active": true, "kinetic_energy": "O 97%", "motion": "turns InO₄ groups"}, {"frequency_cm-1": 311, "symmetry": "A2", "relative_intensity": null, "raman_active": true, "kinetic_energy": "O 97%", "motion": "stretches La–O"}, {"frequency_cm-1": 318, "symmetry": "A1 (∥ c)", "relative_intensity": 11, "raman_active": true, "kinetic_energy": "O 90%", "motion": "bends InO₄ groups"}, {"frequency_cm-1": 329, "symmetry": "B1 (∥ a)", "relative_intensity": 4, "raman_active": true, "kinetic_energy": "O 98%", "motion": "stretches La–O"}, {"frequency_cm-1": 333, "symmetry": "A1 (∥ c)", "relative_intensity": 21, "raman_active": true, "kinetic_energy": "O 98%", "motion": "stretches La–O"}, {"frequency_cm-1": 346, "symmetry": "B2 (∥ b)", "relative_intensity": 3, "raman_active": true, "kinetic_energy": "O 98%", "motion": "stretches La–O"}, {"frequency_cm-1": 350, "symmetry": "A2", "relative_intensity": null, "raman_active": true, "kinetic_energy": "O 97%", "motion": "stretches La–O"}, {"frequency_cm-1": 357, "symmetry": "B2 (∥ b)", "relative_intensity": 7, "raman_active": true, "kinetic_energy": "O 92%", "motion": "stretches La–O"}, {"frequency_cm-1": 426, "symmetry": "B1 (∥ a)", "relative_intensity": 0, "raman_active": true, "kinetic_energy": "O 93%"}, {"frequency_cm-1": 448, "symmetry": "A2", "relative_intensity": null, "raman_active": true, "kinetic_energy": "O 97%", "motion": "stretches La–O"}, {"frequency_cm-1": 466, "symmetry": "B2 (∥ b)", "relative_intensity": 2, "raman_active": true, "kinetic_energy": "O 99%", "motion": "stretches La–O"}, {"frequency_cm-1": 471, "symmetry": "A1 (∥ c)", "relative_intensity": 0, "raman_active": true, "kinetic_energy": "O 92%", "motion": "stretches In–O antisymmetrically"}, {"frequency_cm-1": 485, "symmetry": "B2 (∥ b)", "relative_intensity": 10, "raman_active": true, "kinetic_energy": "O 94%", "motion": "stretches In–O antisymmetrically"}, {"frequency_cm-1": 487, "symmetry": "A1 (∥ c)", "relative_intensity": 1, "raman_active": true, "kinetic_energy": "O 94%", "motion": "stretches La–O"}, {"frequency_cm-1": 490, "symmetry": "B2 (∥ b)", "relative_intensity": 7, "raman_active": true, "kinetic_energy": "O 92%", "motion": "stretches In–O antisymmetrically"}, {"frequency_cm-1": 509, "symmetry": "B1 (∥ a)", "relative_intensity": 19, "raman_active": true, "kinetic_energy": "O 97%", "motion": "stretches La–O"}, {"frequency_cm-1": 516, "symmetry": "A2", "relative_intensity": null, "raman_active": true, "kinetic_energy": "O 94%"}, {"frequency_cm-1": 544, "symmetry": "A1 (∥ c)", "relative_intensity": 10, "raman_active": true, "kinetic_energy": "O 93%", "motion": "stretches In–O"}, {"frequency_cm-1": 565, "symmetry": "A1 (∥ c)", "relative_intensity": 9, "raman_active": true, "kinetic_energy": "O 97%", "motion": "stretches In–O"}, {"frequency_cm-1": 568, "symmetry": "B2 (∥ b)", "relative_intensity": 0, "raman_active": true, "kinetic_energy": "O 96%", "motion": "stretches In–O antisymmetrically"}, {"frequency_cm-1": 583, "symmetry": "B2 (∥ b)", "relative_intensity": 0, "raman_active": true, "kinetic_energy": "O 98%", "motion": "stretches In–O symmetrically"}]}, "structure": {"cell": {"a": 9.466, "b": 11.902, "c": 5.842}, "sites": [["La", "4a", 0, 0.1034, 0], ["La", "8b", 0.1958, 0.3934, 0.0432], ["In", "4a", 0, 0.314, 0.5678], ["O", "4a", 0, 0.2823, 0.2256], ["O", "4a", 0, 0.4681, 0.734], ["O", "8b", 0.1594, 0.0135, 0.2732], ["O", "8b", 0.1595, 0.2365, 0.7569]], "relaxed_in": "r²SCAN", "starting_structure": "a calculated one from the Alexandria database"}, "ground_state": {"method": "r²SCAN", "program": "dft", "energy_above_hull_meV_per_atom": 29, "magnetic_order": "none"}, "notes_on_the_results": {"notes": ["The second strongest line, at 243 cm⁻¹, is 97% as strong as the strongest, so a small error could make them change places.", "The Born charges, as means over directions and each element's atoms, are 4.05 for La, 2.85 for In and −2.50 for O. A line's dipole needn't follow from the mean Born charges, since their principal values run from −3.09 to −2.07 for O."]}, "run_times": {"this_property": ["r²SCAN DFPT Γ-point phonons, permittivity and Born charges with their ground state (20 atoms, 32 k-points, further k-points of its own for the field's response): 1.7 min on 16 vCPUs (AMD EPYC)."]}}